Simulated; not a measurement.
{"formula": "PbSe3", "space_group": "P2_1/m", "property": "Seebeck coefficient against doping and temperature", "of": {"carriers": "holes"}, "method": {"name": "Boltzmann equation at a constant relaxation time, on r²SCAN's bands with spin–orbit coupling and without rVV10", "program": "The DFT code and BoltzTraP2 26.3.1", "known_error": "In our tests on 18 doped crystals with gaps under 1 eV in r²SCAN, it missed 76 measured coefficients by 24 μV/K in the median, and nine in ten by under 100. Our checks add no k-points between the lines that a note describes, so a value can occasionally be off by several times what they show, above all where many bands cross near an edge, as in a supercell."}, "notes": ["Each mass is that of one parabolic band with as many holes and the same conductivity or Seebeck coefficient. Those are of the holes alone, and count the undoped crystal's own among them.", "The values without an axis are for grains of all orientations side by side. In so low a symmetry the axes are the conductivity's principal ones, which are found anew at each doping and temperature.", "While one sign of carrier conducts, the coefficient depends on how the relaxation time changes with energy, and not on its length. The second set of values has scattering in proportion to the density of states, which in doped crystals missed measurements by more, nearly always falling short, and sometimes had the wrong sign.", "The highest power factor is sought among the dopings of 10¹⁷ to 10²¹ per cm³ that give the coefficient the carriers' own sign, and leave the Fermi level within 0.5 eV of the gap.", "Doping only moves the Fermi level in the static crystal's bands, which is crude at 10²¹ per cm³. Phonon drag and polarons are left out, and whether the crystal can be so doped or so heated isn't calculated.", "The remaining notes are on the crystal's structure and ground state.", "Without spin–orbit coupling, the gap in r²SCAN+rVV10 of a compound of Pb, Bi or Po can be far wider than the real one, as it is in PbTe and Bi₂Te₃."], "caution": "Some of these results are doubtful; see the notes after them.", "values": {"net_doping_per_cm3": [1e+18, 1e+19, 1e+20, 1e+21], "seebeck_coefficient_microvolt_per_K": {"300 K": [511, 336, 159, 43], "600 K": [125, 288, 238, 78], "900 K": [102, 138, 244, 107]}, "seebeck_coefficient_with_scattering_by_density_of_states_microvolt_per_K": {"300 K": [390, 265, 98, 24], "600 K": [-104, 62, 170, 56], "900 K": [-40, -18, 138, 82]}, "seebeck_coefficient_by_axis_microvolt_per_K": {"best conducting": {"300 K": [530, 339, 163, 48], "600 K": [391, 398, 246, 84], "900 K": [326, 330, 281, 112]}, "second": {"300 K": [470, 327, 149, 29], "600 K": [-189, 23, 212, 62], "900 K": [-170, -144, 111, 94]}, "third": {"300 K": [448, 327, 150, 18], "600 K": [-73, 122, 215, 43], "900 K": [-90, -60, 151, 70]}}, "conductivity_over_relaxation_time_1e18_per_ohm_m_s": {"300 K": [0.11, 1.1, 10, 65], "600 K": [0.92, 1.3, 8.4, 60], "900 K": [3.6, 3.8, 8.0, 55]}, "conductivity_over_relaxation_time_by_axis_1e18_per_ohm_m_s": {"best conducting": {"300 K": [0.25, 2.4, 23, 160], "600 K": [1.4, 2.6, 19, 150], "900 K": [5.6, 6.4, 18, 140]}, "second": {"300 K": [0.048, 0.44, 4.0, 19], "600 K": [0.8, 0.69, 3.0, 17], "900 K": [3.1, 2.9, 3.1, 16]}, "third": {"300 K": [0.046, 0.42, 3.8, 18], "600 K": [0.59, 0.6, 2.9, 16], "900 K": [2.1, 2.1, 2.8, 14]}}, "undoped_seebeck_coefficient_microvolt_per_K": {"300 K": 93, "600 K": 96, "900 K": 98}, "undoped_seebeck_coefficient_with_scattering_by_density_of_states_microvolt_per_K": {"300 K": -269, "600 K": -119, "900 K": -43}, "undoped_seebeck_coefficient_by_axis_microvolt_per_K": {"best conducting": {"300 K": 446, "600 K": 380, "900 K": 325}, "second": {"300 K": -303, "600 K": -207, "900 K": -172}, "third": {"300 K": -90, "600 K": -89, "900 K": -93}}, "undoped_conductivity_over_relaxation_time_1e18_per_ohm_m_s": {"300 K": 0.028, "600 K": 0.91, "900 K": 3.6}, "undoped_conductivity_over_relaxation_time_by_axis_1e18_per_ohm_m_s": {"best conducting": {"300 K": 0.039, "600 K": 1.3, "900 K": 5.6}, "second": {"300 K": 0.026, "600 K": 0.84, "900 K": 3.1}, "third": {"300 K": 0.02, "600 K": 0.6, "900 K": 2.1}}, "undoped_carriers_of_each_sign_per_cm3": {"300 K": 1.3e+17, "600 K": 5.7e+18, "900 K": 3e+19}, "fermi_level_below_the_valence_band_top_eV": {"300 K": [-0.09, -0.03, 0.05, 0.2], "600 K": [-0.16, -0.12, 0.0, 0.19], "900 K": [-0.17, -0.16, -0.06, 0.17]}, "conductivity_mass_in_electron_masses": {"300 K": [0.25, 0.26, 0.28, 0.43], "600 K": [0.32, 0.32, 0.34, 0.47], "900 K": [0.39, 0.39, 0.4, 0.51]}, "seebeck_mass_in_electron_masses": {"300 K": [1.3, 1.4, 1.4, 1.5], "600 K": [1.4, 1.4, 1.5, 1.4], "900 K": [1.4, 1.4, 1.4, 1.3]}, "highest_power_factor_over_relaxation_time_1e10_W_per_m_K2_s": {"300 K": 26, "600 K": 57, "900 K": 77}, "doping_at_that_power_factor_per_cm3": {"300 K": 1e+20, "600 K": 3e+20, "900 K": 4e+20}, "seebeck_coefficient_at_that_power_factor_microvolt_per_K": {"300 K": 142, "600 K": 162, "900 K": 164}, "gap_of_these_bands_eV": 0.25}, "structure": {"cell": {"a": 6.066, "b": 4.195, "c": 9.632, "beta": 105.53}, "sites": [["Pb", "2e", 0.2191, 0.25, 0.4126], ["Se", "2e", 0.6929, 0.25, 0.3772], ["Se", "2e", 0.7371, 0.25, -0.0548], ["Se", "2e", 1.0277, 0.25, 0.8506]], "relaxed_in": "r²SCAN+rVV10", "starting_structure": "a calculated one from the Alexandria database"}, "ground_state": {"method": "r²SCAN+rVV10", "program": "dft", "energy_above_hull_meV_per_atom": 93, "magnetic_order": "none"}, "notes_on_the_results": {"notes": ["The undoped crystal's own electrons and holes change the coefficient by 10 μV/K or more up to 10¹⁸ per cm³ at 300 K, up to 10¹⁹ at 600 K and up to 10²⁰ at 900 K, and the second set's often at heavier doping and lower temperature too. Those values hang on the gap, and on giving electrons and holes the same relaxation time. r²SCAN usually makes a gap too narrow. HSE06 gives these bands a gap of 0.39 eV.", "The bands have a gap of 0.25 eV, against a gap of 0.31 eV without spin–orbit coupling.", "Within 0.3 eV of their top, the valence bands have maxima at a point near k = (0.42, 0.24, −0.02) (4 valleys), at a point near k = (0.4, 0, −0.5) (2 valleys, 0.01 eV lower) and at the zone-boundary point k = (0.5, 0.5, −0.5) (one valley, 0.17 eV lower). Here k is in the reciprocal axes of the conventional cell. Valleys with a barrier of under 15 meV between them count as one. Where two bands cross, the interpolation can make the crossing look like a valley.", "The sums count the calculated bands' states within 1.2 eV of the band edges, with BoltzTraP2's limit on the Fermi function's argument (fd._FD_XMAX) set to 60. For the second set, our script finds the mean squared velocity at each energy in bins of 0.005 meV, on up to eight randomly shifted k-meshes.", "BoltzTraP2 interpolated the bands from 3,961 k-points that symmetry leaves distinct, and misses further points near the edges by about 1 meV. The crystal's lattice planes lie up to 9.3 Å apart, so each k-point near a band edge was put on a line of 16 across the zone, at right angles to those planes. As a check, the sums were repeated with lines of half as many, and with a Fourier series that is smoother from one line to the next, and on a coarser mesh of the interpolated bands, each time with other random shifts. That changes the given tables of Seebeck coefficients and conductivities by 2% or less, with a coefficient's size taken as at least 86 μV/K and at most 500.", "The undoped values hang on the gap, and the coefficient above all on the assumption that electrons and holes have the same relaxation time. At 300, 600 and 900 K the two sets disagree even in its sign, so the bands alone don't settle it.", "The remaining notes are on the crystal's structure and ground state.", "The crystal's relaxation moved far from the starting structure."]}, "run_times": {"this_property": ["r²SCAN single point, 2 runs (8 atoms): 11 s (36 k-points) and 12 s (168 k-points) on 4 vCPUs.", "r²SCAN single point with band energies (8 atoms, 100 k-points, bands at 178 k-points): 11 s on 16 vCPUs (AMD EPYC).", "r²SCAN single point with band energies, 4 runs (8 atoms, 100 k-points): from 10 s (bands at 25 k-points) to 17 s (bands at 72 k-points) on 4 vCPUs (AMD EPYC), summing to 51 s.", "r²SCAN+SOC single point with band energies, 4 runs (8 atoms, 80 k-points): from 35 s (bands at 56 k-points) to 87 s (bands at 267 k-points) on 16 vCPUs (Intel Xeon), summing to 4.3 min.", "r²SCAN+SOC single point with band energies, 13 runs (8 atoms, 80 k-points): from 52 s to 2.6 min (both of those: bands at 245 k-points) on 16 vCPUs (Intel Xeon), summing to 23 min.", "BoltzTraP2, band interpolation and Boltzmann transport, 3 runs (8 atoms, 6 bands): from 2.0 min (2,849 irreducible k-points) to 4.8 min (3,961 irreducible k-points) on 16 vCPUs (AMD EPYC), summing to 12 min.", "BoltzTraP2, band interpolation and Boltzmann transport (8 atoms, 6 bands, 3,961 irreducible k-points): 2.2 min on 4 vCPUs (Intel Xeon).", "BoltzTraP2, band interpolation and search for valleys (8 atoms, 6 bands, 786 irreducible k-points): 24 s on 4 vCPUs (AMD EPYC).", "Together these used 11 vCPU-hours."]}}